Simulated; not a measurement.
{"formula": "AgGaP2Se6", "space_group": "P-31c", "property": "electronic permittivity and Born charges", "method": {"name": "HSE06 perturbation theory, with the ions held, on the structure from r²SCAN+rVV10", "program": "dft", "known_error": "In our tests of HSE06 on 19 crystals without moments, the electronic permittivity was typically 2% from the measured one, and at worst 35% too low."}, "notes": ["The indices and the reflectance, at normal incidence, hold well below the gap and above the vibrations, and the polarisability is by Clausius and Mossotti's relation. A single permittivity is a mean over directions, and the single index and the reflectance follow from the mean electronic permittivity. The principal indices are listed lowest first, and the birefringence is their spread.", "Tensors have x along a and y in the plane of a and b, and a Born tensor is that of the atom at its site's listed position, with a row for each direction of the field.", "The structure's stability wasn't tested in HSE06.", "The remaining notes are on the crystal's structure and ground state.", "A real form can lie above another if it is made at high pressure or temperature. DFT can also misrank two forms, as r²SCAN puts rutile above anatase, and hcp Co above bcc.", "r²SCAN+rVV10 puts Cu's and Ag's filled d levels too high, so such a compound's gap is typically 0.6 to 1.1 eV too narrow, and can close."], "caution": "Some of these results are doubtful; see the notes after them.", "structure": {"cell": {"a": 6.372, "c": 13.404}, "sites": [["Ag", "2c", "1/3", "2/3", 0.25], ["Ga", "2a", 0, 0, 0.25], ["P", "4f", "1/3", "2/3", 0.6665], ["Se", "12i", 0.0171, 0.32, 0.6222]], "relaxed_in": "r²SCAN+rVV10", "starting_structure": "a measured one from the Crystallography Open Database"}, "values": {"electronic_permittivity": 7.73, "refractive_index": 2.78, "principal_refractive_indices": [2.309, 2.987, 2.987], "birefringence": 0.678, "reflectance_below_the_gap": 0.222, "electronic_polarisability_Å3_per_formula_unit": 38.9, "electronic_permittivity_tensor": [[8.92, 0, 0], [0, 8.92, 0], [0, 0, 5.33]], "born_charges_e": [{"site": "Ag", "mean": 1.39, "tensor": [[1.68, 0, 0], [0, 1.68, 0], [0, 0, 0.81]]}, {"site": "Ga", "mean": 3.6, "tensor": [[4.27, 0, 0], [0, 4.27, 0], [0, 0, 2.25]]}, {"site": "P", "mean": 1.7, "tensor": [[2.38, -0.63, 0], [0.63, 2.38, 0], [0, 0, 0.34]]}, {"site": "Se", "mean": -1.4, "tensor": [[-1.6, -0.04, -0.06], [-0.09, -1.97, 0.31], [0.01, 0.15, -0.62]]}]}, "ground_state": {"method": "r²SCAN+rVV10", "program": "dft", "energy_above_hull_meV_per_atom": 6, "magnetic_order": "none"}, "notes_on_the_results": {"notes": ["Where the gap without exact exchange is narrow or closed, as it is here, HSE06's electronic permittivity can be far off.", "The remaining notes are on the crystal's structure and ground state.", "The crystal lies 6 meV per atom above another structure of this formula, a measured one (COD 1509346) in space group Pbca."]}, "run_times": {"this_property": ["HSE06 single point (20 atoms, 32 k-points): 80 s on 16 vCPUs (Intel Xeon).", "HSE06 DFPT permittivity and Born charges with their ground state (20 atoms, 32 k-points, further k-points of its own for the field's response): 13 min on 32 vCPUs (Intel Xeon).", "Together these used 7.2 vCPU-hours."]}}